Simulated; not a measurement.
{"formula": "Ca5MgTe6", "space_group": "C2/m", "property": "point defect", "of": {"defect": "Ca vacancy", "site": ["Ca", "2a", 0, 0, 0]}, "method": {"name": "r²SCAN+rVV10 supercell at one k-point, searched from several starting structures in PBEsol, corrected for its size, and set against HSE06's band edges", "program": "VASP 6.6.1, with our DFT code for the band edges and the permittivity, and pydefect 0.10.1 for the correction", "known_error": "This sort of defect wasn't checked systematically, but donors' levels deeper than 0.1 eV were 0.4 eV from measured ones on average, and anion vacancies' 0.6 eV, and localised holes were up to 0.8 eV too deep; formation energies were 0.5 eV off for Schottky and Frenkel pairs, nearly all in halides, and a like calculation of neutral oxygen vacancies was 0.8 eV off."}, "notes": ["Charges from +2 to −2 were calculated, in a supercell of 48 atoms whose images lie 11.8 Å apart. There, at one mean-value k-point, away from Γ, VASP relaxed 28 defect structures with PBEsol, and then, with r²SCAN+rVV10, the best at each charge that the defect held. A relaxation stops, often at its first step in the second functional, once it is predicted to gain under 4 meV more in the first or 8 meV in the second, and that gain is counted. One that runs out of steps may have up to 50 meV left. The size correction (after Kumagai and Oba) uses a static permittivity of 13.2 to 13.5 by axis. Of three sites it is on the one that is lowest at a charge of −2, by 0.01 and 0.19 eV in PBEsol. Its other charges were started only there, and on another site its levels may differ.", "At a charge of 0 or above, the vacancy's holes can bond the anions around it in many ways. So further starting structures brought those anions together, or moved one towards the empty site. The most promising new structures, if any, were also relaxed in r²SCAN+rVV10, and count where it finds them clearly lower. A still lower one isn't ruled out.", "The remaining notes are on the crystal's structure and ground state.", "The gap in r²SCAN+rVV10 is typically 20 to 30% too narrow, by our tests.", "With spin–orbit coupling a gap in r²SCAN+rVV10 is usually too narrow, so it needn't be nearer the real one than the gap without."], "caution": "Some of these results are doubtful; see the notes after them.", "values": {"host_band_gap_eV": 2.37, "stable_charges": null, "transition_levels": [{"charges": "0/-1", "above_valence_band_eV": null, "below_conduction_band_eV": null}, {"charges": "-1/-2", "above_valence_band_eV": 0.42, "below_conduction_band_eV": 1.95, "kind": "hole localised at the defect"}], "formation_energy_with_fermi_level_at_valence_band_top_eV": {"+2": 1.55, "0": null, "-1": 2.3, "-2": 2.72}, "formation_energy_with_fermi_level_in_mid_gap_eV": 0.35, "growth_for_these_energies": {"favours_the_defect": "most", "chemical_potentials_from_elements_at_0_K_eV": {"Ca": -3.77}, "in_equilibrium_with": ["the phases into which the crystal would decompose, in its place", "solid CaTe from the Materials Project", "solid MgTe from the Materials Project", "solid MgTe₂ from the Materials Project"]}, "opposite_growth": {"chemical_potentials_from_elements_at_0_K_eV": {"Ca": -1.79}, "in_equilibrium_with": ["the phases into which the crystal would decompose, in its place", "elemental Mg", "solid CaTe from the Materials Project", "solid MgTe from the Materials Project"], "adds_to_formation_energy_eV": 1.97}, "unpaired_electrons": {"-1": 1, "-2": 0}}, "structure": {"cell": {"a": 7.693, "b": 13.328, "c": 7.691, "beta": 109.49}, "sites": [["Ca", "2a", 0, 0, 0], ["Ca", "4g", 0, 0.3307, 0], ["Ca", "4h", 0, 0.166, 0.5], ["Mg", "2d", 0, 0.5, 0.5], ["Te", "4i", 0.2592, 0, 0.7438], ["Te", "8j", 0.2425, 0.3384, 0.7435]], "relaxed_in": "r²SCAN+rVV10", "starting_structure": "a calculated one from the Alexandria database"}, "ground_state": {"method": "r²SCAN+rVV10", "program": "our DFT code", "energy_above_hull_meV_per_atom": 21, "magnetic_order": "none"}, "repeats": [{"of": "the study of a defect", "report": ["Where the record gives no value, any figure that this repeat has for it isn't a value either.", "With r²SCAN+rVV10, our DFT code recomputed the charge states that are stable or nearly so, on VASP's structures, with its own PAW files and elemental energies. The conditions of growth, the permittivity and HSE06's shift of the band edges weren't recomputed. Our DFT code's orbitals weren't examined, so VASP's runs decide which states count, and which of them move with a band edge. VASP's values are in brackets. Counting from the valence-band top, it has (+2/−1) unsettled at 0.26 eV (unsettled at 0.25 eV); (−1/−2) at 0.42 eV (0.42 eV). The defect's formation energy in mid-gap is 0.39 eV (0.35 eV), and its emission peaks at 1.45 eV (1.45 eV). The band is 0.39 eV wide (0.39 eV) at 300 K, but that keeps the phonons' energy from VASP's forces. The light is that of the transition that was picked from VASP's levels, and its relaxation is 0.50 eV (0.50 eV).", "The light's figures are only for information in both codes.", "The repeat doesn't remove any doubt that the notes give."], "run_times": {"this_calculation": ["Our DFT code, r²SCAN+rVV10 single point, 5 runs (1 k-point): from 37 s (47 atoms, charged cell) to 90 s (47 atoms, spin-polarised, charged cell) on 4 vCPUs (Intel Xeon), summing to 4.1 min.", "pydefect, finite-size charge corrections, 4 runs: 2 s each on 4 vCPUs (Intel Xeon), summing to 8 s.", "Our DFT code, r²SCAN+rVV10 single point with band energies, 2 runs (12 atoms, 4×4×4 k-mesh): 11 s (bands at 14 k-points) and 16 s (bands at 26 k-points) on 16 vCPUs (Intel Xeon).", "Our DFT code, r²SCAN+rVV10 single point with band energies (12 atoms, 4×4×4 k-mesh, bands at 4 k-points): 23 s on 4 vCPUs (Intel Xeon).", "Together these used 26 vCPU-minutes."]}}], "notes_on_the_results": {"notes": ["Aligned by the mean electrostatic potential, HSE06's valence-band top lies 0.24 eV below r²SCAN+rVV10's, and its conduction-band bottom 0.17 eV above r²SCAN+rVV10's, whose gap is 1.96 eV with the supercell's settings. These values leave out spin–orbit coupling, which narrows the ground state's gap by 0.27 eV. Unless it is said below, a deep level stays put while those edges move, so its depth changes by that edge's shift.", "The level (0/−1) isn't given: a further hole may well be held like the one before it, but this method can't show how deeply. At the level (−1/−2) the hole is localised on a single Te (one with 4 Ca and 1 Mg neighbours). Its energy is taken from the orbital that it empties, in the distorted cell with that orbital filled, since r²SCAN would spread it out, and moves with the valence-band top from r²SCAN to HSE06. In our tests holes that spread this far over their neighbours came out 0.2 to 0.3 eV too deep in a cell of the usual size.", "At a charge of −2, its 6 nearest Te (at first 3.14 to 3.24 Å away) move about 0.05 Å outwards. At a charge of +2, one Te atom nearby moves 2.8 Å, into the empty site, and then has 4 Te at 3.05 Å. At a charge of −1 the defect has the localised hole. 54% of its orbital is on one Te. The Te's bond to Mg, of 2.87 Å, lengthens by 0.47 Å, and its 4 bonds to Ca, of 3.12 Å, lengthen by 0.06 Å. The Te moves 0.23 Å relative to those neighbours.", "These energies put the crystal 21 meV per atom above its competing phases of other formulas, which is within the functional's error, so it is taken as level with them, which narrows the chemical potentials' range or fixes them.", "The following capture's numbers are only for information, and aren't settled, since the carrier is loosely trapped, and in GaN such a one's emission came out 0.8 eV too low. At a charge of −1 the defect can capture an electron from the conduction-band bottom, which frees 1.95 eV. The atoms then move, by 3.6 amu^½ Å in mass-weighted distance, and give 0.50 eV to phonons, so the emission peaks at 1.45 eV. Of that relaxation, 0.18 eV is the correction for the cell's size, mostly for the ions' polarisation beyond it. The motion and its forces are only those within the cell. By the forces that set off that motion, the phonons' mean energy is 19 meV, and so the Huang–Rhys factor is 26. That makes the band 0.23 eV wide at half its height in the cold, and 0.39 eV at 300 K. The two states' parabolas cross 1.1 eV up, which is the classical barrier to capture without light. Any error in HSE06's gap passes into these energies.", "These further numbers aren't settled. By r²SCAN+rVV10's own states, at +2, +1, 0 and −2, without the trapped one, (+2/−2) lies 0.29 eV above the valence-band top.", "Whether a charge more positive than 0 is stable isn't known, since that turns on an energy that this method can't give.", "These numbers aren't settled, and are only for information. The charges that came out stable are +2, −1 and −2. With the Fermi level at the valence-band top, the formation energy came out at 2.40 eV at a charge of +1 and 2.26 eV or less at 0. A bound isn't a run's energy, but that of the next charge with a weakly bound carrier added. Counted from the valence-band top, the runs put the level (+2/−1) at 0.25 eV.", "With the Fermi level less than 1.01 eV below the conduction-band bottom its energy is below zero, so it would form until it had pushed the Fermi level back.", "At a charge of +2 it has in effect become Te on Ca's site beside a vacancy of Te. No barrier to that change was calculated, so a plain vacancy may persist, with other levels. Only the nearest neighbours are listed, so longer bonds may be left out."]}, "run_times": {"this_property": ["Our DFT code, r²SCAN single point, 2 runs (12 atoms): 12 s (3×3×3 k-mesh) and 20 s (5×5×5 k-mesh) on 4 vCPUs (AMD EPYC).", "Our DFT code, r²SCAN single point with band energies (12 atoms, 3×3×3 k-mesh, bands at 73 k-points): 13 s on 16 vCPUs (AMD EPYC).", "Our DFT code, r²SCAN single point with band energies, 2 runs (12 atoms, 3×3×3 k-mesh): 17 s (bands at 23 k-points) and 18 s (bands at 32 k-points) on 4 vCPUs (AMD EPYC).", "Our DFT code, HSE06 single point with band energies, 2 runs (12 atoms, 3×3×3 k-mesh): 82 s (bands at 1 k-point) and 2.7 min (bands at 3 k-points) on 16 vCPUs (AMD EPYC).", "Our DFT code, r²SCAN single point with band energies (12 atoms, 4×4×4 k-mesh, bands at 4 k-points): 11 s on 4 vCPUs (AMD EPYC).", "Our DFT code, r²SCAN DFPT Γ-point phonons, permittivity and Born charges with their ground state (12 atoms, 36 k-points, further k-points of its own for the field's response): 73 s on 16 vCPUs (AMD EPYC).", "pydefect, finite-size charge corrections, 29 runs: 2 to 4 s each on 4 vCPUs, summing to 67 s.", "Its runs, timed or not, include those on the perfect crystal, and any on an element, but not those behind its hull of competing phases."]}}